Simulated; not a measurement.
{"formula": "PdRuF6", "space_group": "P-31c", "property": "magnetic ordering temperature, exchange couplings and magnons", "method": {"name": "r²SCAN fit to collinear orders' energies, with a classical Monte Carlo", "program": "The DFT code and UppASD 6.0.2", "known_error": "On insulators in our tests, it came within a quarter of the measured ordering temperature for 8 of 17, and was mostly too high."}, "notes": ["These values belong to the calculated collinear order, which may well not be the real one, and another order would have others.", "The couplings are from the energies of collinear orders, with the relaxed crystal held. 15 runs were made, in cells of up to 32 atoms. The k-meshes have 54 to 108 points. The order's distortion, which is averaged out of the structure, is left out of these runs too. It lowers the calculated order, so the model can understate that order's stability and its ordering temperature.", "The Curie–Weiss temperature is much rougher than an ordering temperature, and can have the wrong sign where couplings compete.", "With the same couplings, quantum spins S would have mean-field and Curie–Weiss temperatures (S + 1)/S times as large as these classical ones.", "The remaining notes are on the crystal's structure and ground state.", "r²SCAN can choose the wrong magnetic order, or give one to a crystal that really has none."], "caution": "Some of these results are doubtful; see the notes after them.", "values": {"neel_temperature_K": null}, "structure": {"cell": {"a": 4.995, "c": 9.596}, "sites": [["Pd", "2c", "1/3", "2/3", 0.25], ["Ru", "2b", 0, 0, 0], ["F", "12i", 0.0125, 0.317, 0.6182]], "relaxed_in": "r²SCAN", "starting_structure": "a calculated one from the Alexandria database"}, "ground_state": {"method": "r²SCAN", "program": "dft", "energy_above_hull_meV_per_atom": 7, "magnetic_order": "antiferromagnetic", "kind_of_order_is_decided_in_this_method": false}, "notes_on_the_results": {"notes": ["Those differ slightly, which adds to the error of any difference between the runs, and can by itself fail a check.", "The fit is too poor for any of the figures below to be given as a value. Such a misfit comes from couplings of more than two spins, from orbitals that are filled differently in different orders, or from longer couplings than could be fitted.", "They are fitted to E = −Σ J e·e over pairs of unit vectors, so a positive J favours parallel spins. There are 7 couplings, out to 6.9 Å, which take in those of longer bonds. Of the couplings, 6 are too small to tell from none, and taken as none. The fit has no separate term for one bond within that reach, at 6.93 Å, so its coupling is either missing or taken in by others. The fit misses the energies by 13 meV per spin, where those energies span 45 meV per spin. The spins are Pd 1.9 and Ru 2.0 μB, by the orders' net moments.", "The chief couplings in meV, each with the first atom's number of such neighbours and how their spins lie: Pd–Pd −6.51 (6 at 5.00 Å, 67% opposed).", "All of one atom's couplings add up to: Pd +13.0, Ru 0.00 meV. In such a sum each counts as positive where it favours this order. In the model, parallel spins lie 13 meV per spin above this order, with the structure held.", "Cooled in UppASD, the model ends in a spiral or canted state, 1.6 meV per spin below this order. That gain is 33.3% of the cooled state's energy. In that state the Pd–Pd pairs at 5.00 Å that are parallel in this order have a mean cosine of −0.50, and the Pd–Pd pairs at 5.00 Å that are opposed in this order have a mean cosine of −0.50. The gain is under twice what the fit misses its own energies by, so it doesn't show which state is really lower.", "In a classical Monte Carlo (UppASD) the cooled state orders at 24 K, against 76 K in mean field. That state isn't the collinear order that was calculated. In one direction its order has next to no stiffness, since its layers or chains are hardly coupled or since couplings cancel, and a lone layer or chain of such spins never quite orders. So the Monte Carlo's figure is only an estimate: the temperature at which the order spreads across the finite sample that was simulated, or across one of its layers. Whether and where the real crystal orders would depend on its anisotropy and on quantum fluctuations, which are left out. The Curie–Weiss temperature is −73 K for these classical spins.", "The remaining notes are on the crystal's structure and ground state.", "The crystal lies 7 meV per atom above another structure of this formula, one from Alexandria in space group R-3.", "The magnetic order is undecided, since the states that were compared may fill their orbitals differently.", "In its magnetic order, a distortion strains the crystal by up to 0.4% and shifts atoms by up to 0.05 Å, which is averaged out in the structure that is given.", "Without a U, the gap in r²SCAN of a compound with moments on an open d shell can be several times too narrow.", "The ground state leaves out spin–orbit coupling, which is strong on Ru, and can change or remove the moments, and with them the order and any gap."]}, "run_times": {"this_property": ["r²SCAN single point, 10 runs (32 atoms, 54 k-points, spin-polarised): 16 to 67 s each on 16 vCPUs (AMD EPYC), summing to 5.5 min.", "r²SCAN single point (16 atoms, 108 k-points, spin-polarised): 15 s on 4 vCPUs (AMD EPYC).", "r²SCAN single point, 4 runs (16 atoms, 108 k-points, spin-polarised): 17 to 44 s each on 4 vCPUs (AMD EPYC), summing to 2.2 min.", "UppASD, classical Heisenberg Monte Carlo temperature scan with the model's ground state (8 spins and 12 couplings per cell, supercells of some thousands of spins): 36 s on 16 vCPUs (Intel Xeon).", "Together these used 1.8 vCPU-hours."]}}